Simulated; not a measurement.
{"formula": "Pd5AlSb", "space_group": "P4/mmm", "property": "Bader charges", "method": {"name": "r²SCAN, with Bader's analysis of the density", "program": "our DFT code", "known_error": "In our tests on over 100 crystals, our DFT code's and VASP's mean charges of an element differed by 0.01 e in the median, and by about 0.3 e at most, in perchlorates, where our DFT code's match a calculation with all the electrons."}, "notes": ["A Bader charge is not an oxidation state: in a salt it's usually smaller, and in an alloy it also counts how the atoms share the space.", "Our own script averages the atoms' charges, and gives any maximum of the density on a bond between two like atoms of a non-metal or metalloid to those atoms.", "Electrons between the atoms, as in an electride, count as an atom's unless the density has a maximum there.", "The values leave out spin–orbit coupling."], "values": {"mean_charges_e": {"Pd": -0.46, "Al": 1.73, "Sb": 0.56}, "mean_basin_volumes_Å3": {"Pd": 17.7, "Al": 7.4, "Sb": 18.9}}, "structure": {"cell": {"a": 3.985, "c": 7.242}, "sites": [["Pd", "1a", 0, 0, 0], ["Pd", "4i", 0, 0.5, 0.2557], ["Al", "1c", 0.5, 0.5, 0], ["Sb", "1b", 0, 0, 0.5]], "relaxed_in": "r²SCAN", "starting_structure": "a calculated one, made by putting other elements into a structure from the Materials Project or the Crystallography Open Database and relaxing it with the learned potential PET-OMat"}, "ground_state": {"method": "r²SCAN", "program": "our DFT code", "energy_above_hull_meV_per_atom": 19, "magnetic_order": "none"}, "run_times": {"this_property": ["Our DFT code, r²SCAN single point with Bader charges (7 atoms, 810 k-points): 16 s on 4 vCPUs (AMD EPYC)."]}}